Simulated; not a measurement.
{"formula": "Y2Ge2O7", "space_group": "Fd-3m", "property": "refractive index and optical absorption", "method": {"name": "r²SCAN by independent particles, moved to HSE06's gap, without excitons, local fields, phonons or spin–orbit coupling", "program": "dft", "known_error": "In our tests on 54 crystals with direct gaps over 1.2 eV, it missed the refractive index measured below the gap by 3% on average, while Abbe numbers were about a quarter too high, and absorption near the edge was often only half the measured."}, "notes": ["The remaining notes are on the crystal's structure and ground state.", "The gap in r²SCAN is typically 20 to 30% too narrow, by our tests."], "values": {"refractive_index_at_long_wavelengths": 1.95, "electronic_permittivity": 3.8, "refractive_index_at_589_nm": 1.98, "abbe_number": 50, "onset_of_direct_absorption_at_1_per_μm_eV": 5.6, "onset_above_band_gap_eV": 0.41, "onset_of_direct_absorption_at_10_per_μm_eV": 6.3, "direct_absorption_at_589_nm_per_μm": 0, "efficiency_of_an_ideal_solar_cell_0.5_μm_thick_by_direct_absorption_percent": 0.0}, "measured": ["Measured on Y2Ge2O7 (P41212): refractive index 1.84."], "structure": {"origin_choice": 2, "cell": {"a": 9.915}, "sites": [["Y", "16c", 0, 0, 0], ["Ge", "16d", 0.5, 0.5, 0.5], ["O", "8a", 0.125, 0.125, 0.125], ["O", "48f", 0.4236, 0.125, 0.125]], "relaxed_in": "r²SCAN", "starting_structure": "a calculated one from the Materials Project"}, "ground_state": {"method": "r²SCAN", "program": "dft", "energy_above_hull_meV_per_atom": 0, "magnetic_order": "none"}, "notes_on_the_results": {"notes": ["Every transition is moved up by 1.01 eV, which makes the least direct gap 5.31 eV, as in HSE06. The band gap in HSE06 is 5.19 eV, and without phonons nothing is absorbed between the two.", "The transition across r²SCAN's least direct gap, at Γ, is forbidden or nearly so: its Kane energy 2|p|²/m is under 0.01 eV. The first transition at that point whose mean Kane energy is 1 eV or more lies 0.28 eV higher.", "Up to 12 eV, the mean ε₂, smoothed, has peaks of 2.0 at 7.3 eV and 6.7 at 9.2 eV.", "The onsets share the error of HSE06's gap. In our tests on crystals other than halides to which it gave 4 to 6 eV, HSE06 missed 14 measured band gaps by 0.4 eV on average, nearly always too narrow, and 28 edges of absorption by as much, either way."]}, "run_times": {"this_property": ["HSE06 single point with band energies, 2 runs (22 atoms, 3×3×3 k-mesh, bands at 1 k-point): 14 to 18 s each on 16 vCPUs (AMD EPYC).", "r²SCAN single point with independent-particle optics, 2 runs (22 atoms, 4×4×4 k-mesh): 8 s (1 k-point for the optics, 55 empty bands) and 1.7 min (78 empty bands) on 4 vCPUs (AMD EPYC).", "Together these used 16 vCPU-minutes."]}}